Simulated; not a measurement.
{"formula": "NbF5", "space_group": "Pnma", "property": "relaxed structure and formation energy", "method": {"name": "r²SCAN+rVV10", "program": "dft", "known_error": "On crystals of molecules or chains in our tests, it missed measured formation enthalpies by 0.07 eV per atom and volumes by 3% on average; but in 131 F-rich crystals, r²SCAN+rVV10, mostly without a U, made every volume smaller than the measured one, by 6% on average. Its competing phases and elements may have used any of our builds. Put on one zero, their energies agreed within 0.13 meV per atom in nine of ten, but about one magnetic run in fifty ended in another state."}, "notes": ["DFT took every step of the relaxation. No distortion of lower symmetry was looked for, except any that an order of spins or orbitals brings, so the crystal may be unstable against one.", "The hull is built from a list of measured and predicted phases of these elements, in the same method. Most of those were relaxed by a learned potential and then loosely by DFT, which in a few left the potential's cell as it was.", "In our tests the cohesive energies of 22 transition metals missed by 0.4 eV per atom on average, and a compound carries its elements' errors in proportion.", "A label such as F1 counts that element's sites, in the structure's order.", "The formation energy is relative to bcc Nb and F₂ molecules.", "The gap of a halide in r²SCAN+rVV10 is typically 25 to 35% too narrow, by our tests."], "values": {"formation_energy_eV_per_atom": -3.346, "energy_above_hull_meV_per_atom": 14, "cohesive_energy_eV_per_atom": 5.21, "band_gap_eV": 5.52, "gap_is_direct": false, "least_direct_gap_eV": 5.55, "density_g_per_cm3": 3.44, "volume_Å3_per_atom": 15.1, "magnetic_order": "none", "dimensions_of_bonding": 1, "is_polar": false, "nearest_neighbours_Å": {"Nb–F": 1.83}, "neighbours": {"Nb": "6 F (2 at 1.83, 2 at 1.86 and 2 at 2.08 Å) [NbF₆ octahedron, uneven bonds, angles 81 to 100°]", "F1": "2 Nb at 2.08 Å (180° apart)", "F2": "1 Nb at 1.86 Å", "F3": "1 Nb at 1.86 Å", "F4": "1 Nb at 1.83 Å"}, "lowest_mixture_of_other_formulas": [{"formula": "NbF4", "space_group": "I4/mmm", "share_of_atoms": 0.833, "formation_energy_eV_per_atom": -3.25, "structure_is_from": "the Materials Project"}, {"formula": "F2", "space_group": "Cmce", "share_of_atoms": 0.167, "formation_energy_eV_per_atom": -0.092, "structure_is_from": "the Materials Project"}], "energy_above_that_mixture_meV_per_atom": -622, "lower_form_from_a_second_start": {"space_group": "P2_12_12_1", "cell": {"a": 4.955, "b": 5.271, "c": 12.646}, "sites": [["Nb", "4a", 0.2211, 0.1143, 0.1091], ["F", "4a", 0.034, 0.1926, 0.9633], ["F", "4a", 0.0996, 0.4618, 0.3566], ["F", "4a", 0.106, 0.9365, 0.7354], ["F", "4a", 0.108, 0.4431, 0.14], ["F", "4a", 0.1233, 0.155, 0.5379]]}}, "measured": ["Measured on NbF5 (monoclinic, C2/m): density 3.54 g/cm³ (single crystal).", "Measured on NbF5 (C2/m): formation enthalpy -3.1331 eV/atom (298 K).", "Measured on NbF5 (C2/m): formation enthalpy -1813.8 kJ/mol (298 K).", "Measured on NbF5 (C2/m): formation enthalpy -1810 kJ/mol, or -3.127 eV/atom (298 K).", "Measured on NbF5 (C2/m): volume 14.72 Å³/atom (diffraction)."], "structure": {"cell": {"a": 13.344, "b": 5.642, "c": 4.813}, "sites": [["Nb", "4c", 0.0946, 0.25, 0.1783], ["F", "4a", 0, 0, 0], ["F", "4c", 0.1461, 0.25, 0.8189], ["F", "4c", 0.4927, 0.25, 0.0578], ["F", "8d", 0.1718, 0.0064, 0.3082]], "relaxed_in": "r²SCAN+rVV10", "before_relaxation": {"source": "a guess, made by putting other elements into another crystal's structure, and relaxing or resizing it with learned potentials", "space_group": "P2_12_12_1", "cell": {"a": 5.509, "b": 5.787, "c": 14.421}, "sites": [["Nb", "4a", 0.2331, 0.1287, 0.4055], ["F", "4a", 0.0042, 0.5911, 0.1826], ["F", "4a", 0.0236, 0.0182, 0.8424], ["F", "4a", 0.0251, 0.8027, 0.012], ["F", "4a", 0.1406, 0.8861, 0.4819], ["F", "4a", 0.1908, 0.5689, 0.8731]]}}, "notes_on_the_results": {"notes": ["The crystal's relaxation began in space group P2_12_12_1 with 24 atoms in the primitive cell, and ended within 0.03 Å of the higher symmetry of space group Pnma.", "Through its 6 F, Nb shares corners with 2 Nb (Nb–F–Nb 180°).", "The strongest bonds, judged by their lengths, form chains, and the shortest contact between those is F–F at 2.73 Å.", "Started from a learned potential's guess instead, DFT relaxes the crystal into another form, with space group P2_12_12_1 and 13.76 Å³ per atom, which is 3 meV per atom lower.", "Neighbours in that form: Nb has 6 F at 1.83 to 2.10 Å [NbF₆ octahedron, uneven bonds, angles 81 to 98°]. F1 has 2 Nb at 2.07 and 2.10 Å (145° apart). F2 has 1 Nb at 1.83 Å. F3 has 1 Nb at 1.83 Å. F4 has 1 Nb at 1.86 Å. F5 has 1 Nb at 1.85 Å. The shortest Nb–Nb distance is 3.97 Å.", "In that form the strongest bonds, judged by their lengths, form chains, and the shortest contact between those is F–F at 2.74 Å.", "The other values and the later notes are of the crystal, and not of that form.", "The crystal lies 14 meV per atom above another structure of this formula, one from the Materials Project in space group C2/m. That structure has a formation energy of −3.360 eV per atom and 13.3 Å³ per atom, and is listed with 24 atoms in its primitive cell. On its own mesh of k-points, that structure's gap is 5.5 eV in r²SCAN+rVV10.", "No moments survive from a start with parallel spins.", "The band gap is indirect, from the zone-boundary point k = (0, 0.5, 0.5) to the zone-boundary point k = (0.5, 0, 0.5). The least direct gap lies at the zone-boundary point k = (0.5, 0, 0.5). Here k is in the reciprocal axes of the conventional cell."]}, "run_times": {"relaxation_and_ground_state": ["The learned potential PET-MAD, first guess at the structure, which DFT may not use (24 atoms): 26 s on 4 vCPUs (AMD EPYC).", "r²SCAN+rVV10 single point, 2 runs (24 atoms, spin-polarised): 12 s (36 k-points) and 13 s (24 k-points) on 16 vCPUs (AMD EPYC).", "r²SCAN+rVV10 relaxation, 6 runs (24 atoms): from 10 s (18 k-points, 3 steps) to 46 s (18 k-points, 9 steps) on 16 vCPUs, summing to 2.0 min.", "r²SCAN+rVV10 single point with band energies, 2 runs (24 atoms, 24 k-points): 11 s (bands at 33 k-points) and 26 s (bands at 77 k-points) on 16 vCPUs (AMD EPYC).", "Together these used 50 vCPU-minutes."]}}